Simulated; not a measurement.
{"property": "core-level binding energies and their shifts (XPS)", "surface": "bare InP(110)", "species": "What this step leaves on the surface.", "step": "Dissociative adsorption, on bare InP(110): Hf(NMe₂)₄ dissociates at its bond to NMe₂", "equation": "Hf(NMe₂)₄ → Hf(NMe₂)₃* + NMe₂*", "notation": "A star marks what is bound to the surface. NMe₂ is dimethylamido.", "molecules": ["Hf(NMe₂)₄, tetrakis(dimethylamido)hafnium (TDMAH)"], "structure_from": "r²SCAN+rVV10 in our DFT code relaxed it, after a search with a learned potential. In that functional the step's energy is -1.53 eV, where a negative one is downhill. That doesn't show that the step occurs, and the product may have lower forms.", "series": ["Core levels after a step on several surfaces: Hf(NMe₂)₄ dissociates at its bond to NMe₂, changing the surface", "Core levels after a step on bare InP(110): M(NMe₂)₄ dissociates at its bond to NMe₂, changing the central atom M", "Core levels after a step on bare InP(110): HfL₄ dissociates at its bond to L, changing the ligand L"], "slab": "The slab was cut from the bulk crystal, with 5 atomic layers and a bare, relaxed back. The lowest 2 are held. Here its cell has 30 In, 30 P, Hf, 8 C, 4 N and 24 H in all, on 1.47 nm², which makes 0.68 of the added species per nm².", "definition": "A binding energy is the energy that takes one electron out of that atom's core shell, with the other electrons relaxed and the nuclei held, as in the main line of an X-ray photoelectron spectrum (XPS). It counts from the clean face's vacuum level, with the substrate's own lines held where they are on the clean face, as spectra are aligned in practice. A measured spectrum counts from the sample's Fermi level, and so lies several eV lower, so it's the distances between the lines here, the substrate's included, that compare with one. A shift is this line less the other, so that a positive one is a higher binding energy. Its initial-state part is the change in the depth of the shell's Kohn–Sham level without a hole, and its final-state part is the rest, which is negative where the hole is better screened. Satellites, multiplets and vibrations are left out.", "method": "Plane-wave PAW DFT in VASP 6.6.1, in r²SCAN, HSE06 and PBEsol, all on that one structure, with a cutoff of 450 eV, real-space projectors, Gaussian smearing of 0.05 eV, a shifted 2×2 mesh, and the Coulomb kernel cut off across the vacuum. The PAW files are In_d, P_GW, Hf_sv_GW, C, N_GW and H. Each energy is the difference of two self-consistent total energies, with and without the hole (ΔSCF). The hole is spherical and has no spin, and the rest of the core is frozen. The runs have no spin. The electron leaves the slab. Our own classical correction turns the thin slab, with a hole in every cell, into a thick solid with one hole. It treats the hole as a charge in a layered dielectric (after Komsa and Pasquarello, Phys. Rev. Lett. 110, 095505, 2013), whose permittivity is the slab's own answer to a field in r²SCAN. With a hole the bands' fillings are held, with few or no empty bands, so VASP's warnings of too few bands and of their order are expected. The energy is minimised until a step gains under 3 meV, or for at most 16 steps (twice, if those still gain over 30), in PBEsol from the ground state's orbitals, and then in each other functional from the last one's. That aims at the state which grows out of the ground state, though where the hole pulls an empty level down, electrons can drift into it. HSE06 took one point of that mesh, plus r²SCAN's change from there to the whole mesh. Charges are Bader's, from critic2, and count the hole's own. They're only a rough guide to a shift, since a hole makes its atom's basin swell, and the border between two atoms of one element moves easily. So a species' gain of Bader electrons overstates what the hole draws from the slab, most of all where its atom is bonded to the surface. A bond here is a distance within about 0.4 Å of the sum of two covalent radii.", "scale": "The calculation gives only differences, so each functional is made to match one measured line of each element, which no shift depends on: Hf 4f7/2 at 14.2 eV from the Fermi level in hafnium (as given by the X-Ray Data Booklet), with HSE06 made to match r²SCAN on HfCl4 gas instead; N 1s at 405.52 eV in NH3 gas (as given by Jana and Herbert, 2023); C 1s at 290.84 eV in CH4 gas (as given by Wang and Chong, 2025); In 3d5/2 at 443.9 eV from the Fermi level in indium (as given by the X-Ray Data Booklet), with HSE06 made to match r²SCAN on InMe3 gas instead; P 2p3/2 at 137.04 eV in PH3 gas (our estimate from the 136.87 eV of Perry et al., 1974, on a later calibration). ", "known_errors": "Our lab check was on bare and ended faces of Si, Ge, diamond and SiC, small organic molecules on Si and Ge, and bare III–V faces. r²SCAN missed 31 measured shifts between two lines of one element in one sample by 0.12 eV on average, or 25% of their mean size (HSE06 by 0.12 eV and PBEsol by 0.14 eV), and by 0.6 at most, and had the right sign in 24 of the 25 of 0.2 eV or more. It missed 6 distances between lines of unlike elements by 0.17 eV on average, or 0.06% (HSE06 by 0.16 eV and PBEsol by 0.24 eV), and by 0.3 at most. In a change of those from one species or surface to another it missed by 0.23 eV, or 25% of the changes' mean size. That met our own marks. It had no case like this one, with such a species on this sort of substrate, so these values' errors may be larger. A transition metal's own line in a compound is less sure: r²SCAN missed 6 measured shifts of Ti, Cr, Fe and Co between gases by 0.45 eV on average, or 18% (HSE06 by 0.30 eV). The scale of Hf and In is set in a metallic crystal, and carries over to other materials less well. On such scales r²SCAN's binding energies of gases were off from measurements by -0.1 to +0.1 eV for Sn, -1.2 to -0.3 eV for Ti, -1.1 to -0.3 eV for Cr, +0.3 to +0.4 eV for Fe and +0.2 to +0.9 eV for Co (at most 0.3%), and no other element was tested. A distance between such a line and another element's has that error too, and shifts between like compounds should be surer. On the molecules by which we chose the PAW files, r²SCAN's shifts differed on average from those of all-electron PySCF, whose whole core relaxes, by 0.04 eV for Hf (2%; 3 molecules; 0.25 eV in the final-state part alone), 0.04 eV for N (1%; 8 molecules; 0.02 eV in the final-state part alone), 0.05 eV for C (1%; 10 molecules; 0.03 eV in the final-state part alone), 0.04 eV for In (2%; 3 molecules; 0.08 eV in the final-state part alone) and 0.25 eV for P (7%; 6 molecules; 0.10 eV in the final-state part alone). In tests on a few insulators and semiconductors, a line moved by 0.03 eV on average and 0.16 at most with the holes twice as far apart, at the same coverage (21 holes, in PBEsol); by 0.03 eV on average and 0.10 at most with a thicker slab (9 holes, in PBEsol); by 0.01 eV on average and 0.08 at most with a finer k-mesh (15 holes, in PBEsol); by 0.03 eV on average and 0.13 at most with a cutoff of 600 eV and exact projectors (9 holes, in r²SCAN). Between our thin slabs of one compound, the distance of the substrate's own lines from each other varies by up to about 0.4 eV (0.7 in SrTiO₃). No shift of a surface species from a free molecule was checked against measurements, and such a one also has the error of the face's vacuum level. The lines are for this coverage, and include the field of the species in the other cells. In three PBEsol tests outside metals, a quarter of the coverage moved a line by 0.14 to 0.37 eV, or 14 to 27% of the species' change to the vacuum level. A line also depends on its structure: bonds 0.02 Å shorter moved one molecule's Hf 4f by 0.22 eV.", "substrate": {"about": "Its own lines are of a hole on one atom near the clean slab's middle, which is only 4 Å under its outermost atoms, moved by their initial-state shifts to the mean of that element's atoms there.", "binding_energy_eV": {"In 3d5/2": {"r²SCAN": 449.21, "HSE06": 449.18, "PBEsol": 449.12}, "P 2p3/2": {"r²SCAN": 133.32, "HSE06": 133.34, "PBEsol": 133.51}}, "electronic_permittivity_in_the_slab's_middle_in_r²SCAN": 10.0, "change_of_the_vacuum_level_from_the_clean_face's_in_r²SCAN_eV": -0.96}, "lines": [{"line": "Hf 4f7/2", "atom": "Hf1", "which_is": "Hf in C6H18HfN3, bonded to 3 N, and to P of the surface", "atoms_like_it_with_itself": 1, "bond_lengths_ang": {"N": [1.99, 1.99, 2.18], "surface P": [2.6]}, "height_over_the_clean_face's_outermost_heavy_atom_ang": 1.7, "binding_energy_eV": {"r²SCAN": 20.89, "HSE06": 20.85, "PBEsol": 20.57}, "shifts": [{"from": "free Hf(NMe2)4's Hf bonded to 4 N", "eV": {"r²SCAN": 0.7, "HSE06": 0.66, "PBEsol": 0.65}, "initial-state_part_in_r²SCAN_eV": 2.24, "final-state_part_in_r²SCAN_eV": -1.54}], "in_r²SCAN": {"bader_charge_without_and_with_the_hole_e": [2.2, 2.09], "species'_gain_of_bader_electrons_with_the_hole": 0.47, "correction_for_the_hole's_images_already_included_eV": 2.41}}, {"line": "N 1s", "atom": "N2", "which_is": "N in C6H18HfN3, bonded to 2 C and Hf, and to In of the surface", "atoms_like_it_with_itself": 1, "bond_lengths_ang": {"C": [1.48, 1.48], "Hf": [2.18], "surface In": [2.39]}, "height_over_the_clean_face's_outermost_heavy_atom_ang": 1.7, "binding_energy_eV": {"r²SCAN": 403.61, "HSE06": 403.64, "PBEsol": 403.72}, "shifts": [{"from": "free Hf(NMe2)4's N bonded to 2 C and Hf", "eV": {"r²SCAN": 0.65, "HSE06": 0.64, "PBEsol": 0.6}, "initial-state_part_in_r²SCAN_eV": 2.33, "final-state_part_in_r²SCAN_eV": -1.68}], "in_r²SCAN": {"bader_charge_without_and_with_the_hole_e": [-1.27, -1.21], "species'_gain_of_bader_electrons_with_the_hole": 0.29, "correction_for_the_hole's_images_already_included_eV": 2.38}}, {"line": "C 1s", "atom": "C3", "which_is": "C in C6H18HfN3, bonded to 3 H and N", "atoms_like_it_with_itself": 6, "bond_lengths_ang": {"H": [1.09, 1.1, 1.1], "N": [1.45]}, "height_over_the_clean_face's_outermost_heavy_atom_ang": 3.5, "binding_energy_eV": {"r²SCAN": 290.94, "HSE06": 290.91, "PBEsol": 290.88}, "shifts": [{"from": "free Hf(NMe2)4's C bonded to 3 H and N (the mean of 8 such atoms, at 290.92 eV in r²SCAN, which lie from 290.85 to 290.98)", "eV": {"r²SCAN": 0.03, "HSE06": -0.02, "PBEsol": -0.01}, "initial-state_part_in_r²SCAN_eV": 1.23, "final-state_part_in_r²SCAN_eV": -1.2}], "in_r²SCAN": {"bader_charge_without_and_with_the_hole_e": [0.4, -0.75], "species'_gain_of_bader_electrons_with_the_hole": 0.19, "range_of_the_like_atoms'_initial-state_shifts_from_this_one_eV": [-0.11, 0.26], "correction_for_the_hole's_images_already_included_eV": 2.64}}, {"line": "N 1s", "atom": "N4", "which_is": "N in C2H6N, bonded to 2 C, and to In of the surface", "atoms_like_it_with_itself": 1, "bond_lengths_ang": {"C": [1.44, 1.45], "surface In": [2.09]}, "height_over_the_clean_face's_outermost_heavy_atom_ang": 1.8, "binding_energy_eV": {"r²SCAN": 401.85, "HSE06": 401.79, "PBEsol": 402.05}, "shifts": [{"from": "free Hf(NMe2)4's N bonded to 2 C and Hf", "eV": {"r²SCAN": -1.11, "HSE06": -1.21, "PBEsol": -1.08}, "initial-state_part_in_r²SCAN_eV": 0.56, "final-state_part_in_r²SCAN_eV": -1.67}], "in_r²SCAN": {"bader_charge_without_and_with_the_hole_e": [-1.24, -1.18], "species'_gain_of_bader_electrons_with_the_hole": 0.32, "correction_for_the_hole's_images_already_included_eV": 2.37}}, {"line": "N 1s", "atom": "N5", "which_is": "N in C6H18HfN3, bonded to 2 C and Hf", "atoms_like_it_with_itself": 2, "bond_lengths_ang": {"C": [1.45, 1.45], "Hf": [1.99]}, "height_over_the_clean_face's_outermost_heavy_atom_ang": 2.7, "binding_energy_eV": {"r²SCAN": 403.24, "HSE06": 403.22, "PBEsol": 403.38}, "shifts": [{"from": "free Hf(NMe2)4's N bonded to 2 C and Hf", "eV": {"r²SCAN": 0.28, "HSE06": 0.22, "PBEsol": 0.25}, "initial-state_part_in_r²SCAN_eV": 1.72, "final-state_part_in_r²SCAN_eV": -1.44}], "in_r²SCAN": {"bader_charge_without_and_with_the_hole_e": [-1.25, -1.19], "species'_gain_of_bader_electrons_with_the_hole": 0.24, "correction_for_the_hole's_images_already_included_eV": 2.5}}, {"line": "C 1s", "atom": "C6", "which_is": "C in C2H6N, bonded to 3 H and N", "atoms_like_it_with_itself": 2, "bond_lengths_ang": {"H": [1.09, 1.1, 1.1], "N": [1.44]}, "height_over_the_clean_face's_outermost_heavy_atom_ang": 2.0, "binding_energy_eV": {"r²SCAN": 289.6, "HSE06": 289.55, "PBEsol": 289.59}, "shifts": [{"from": "free Hf(NMe2)4's C bonded to 3 H and N (the mean of 8 such atoms, at 290.92 eV in r²SCAN, which lie from 290.85 to 290.98)", "eV": {"r²SCAN": -1.32, "HSE06": -1.39, "PBEsol": -1.3}, "initial-state_part_in_r²SCAN_eV": 0.22, "final-state_part_in_r²SCAN_eV": -1.54}], "in_r²SCAN": {"bader_charge_without_and_with_the_hole_e": [0.35, -0.76], "species'_gain_of_bader_electrons_with_the_hole": 0.2, "range_of_the_like_atoms'_initial-state_shifts_from_this_one_eV": [0.0, 0.09], "correction_for_the_hole's_images_already_included_eV": 2.41}}, {"line": "In 3d5/2", "atom": "In7", "which_is": "surface In bonded to 3 P, and to N of the species", "atoms_like_it_with_itself": 2, "bond_lengths_ang": {"P": [2.54, 2.61, 2.66], "species N": [2.09]}, "height_over_the_clean_face's_outermost_heavy_atom_ang": -0.1, "binding_energy_eV": {"r²SCAN": 448.94, "HSE06": 448.92, "PBEsol": 448.86}, "shifts": [{"from": "the substrate's own line", "eV": {"r²SCAN": -0.28, "HSE06": -0.26, "PBEsol": -0.25}, "initial-state_part_in_r²SCAN_eV": -0.53, "final-state_part_in_r²SCAN_eV": 0.25}], "in_r²SCAN": {"bader_charge_without_and_with_the_hole_e": [1.12, 1.3], "range_of_the_like_atoms'_initial-state_shifts_from_this_one_eV": [0.0, 0.31], "correction_for_the_hole's_images_already_included_eV": 2.19}}, {"line": "P 2p3/2", "atom": "P8", "which_is": "surface P bonded to 3 In, and to Hf of the species", "atoms_like_it_with_itself": 1, "bond_lengths_ang": {"In": [2.51, 2.56, 2.66], "species Hf": [2.6]}, "height_over_the_clean_face's_outermost_heavy_atom_ang": -0.3, "binding_energy_eV": {"r²SCAN": 133.34, "HSE06": 133.37, "PBEsol": 133.51}, "shifts": [{"from": "the substrate's own line", "eV": {"r²SCAN": 0.01, "HSE06": 0.03, "PBEsol": 0.01}, "initial-state_part_in_r²SCAN_eV": -0.2, "final-state_part_in_r²SCAN_eV": 0.21}], "in_r²SCAN": {"bader_charge_without_and_with_the_hole_e": [-1.09, -1.03], "correction_for_the_hole's_images_already_included_eV": 2.18}}], "agreement_of_the_functionals": {"shifts_whose_sign_they_agree_on": 6, "shifts_whose_sign_they_disagree_on": 0, "other_shifts_within_0.1_eV_of_zero_in_one_or_more": 2, "their_mean_span": "0.06 eV, or 11% of the shifts' mean size"}, "clean_face's_top_atoms'_binding_energies_in_r²SCAN_eV": ["P bonded to 3 In, 0.0 Å deep: 133.15", "In bonded to 3 P, 0.7 Å deep: 449.51"], "structure": {"about": "In Å, with z along the outward normal. The atoms with lines are numbered, and the rest of the species and the slab's nearest atoms follow.", "cell_ang": [[12.486, 0.0, 0.0], [0.0, 11.772, 0.0], [0.0, 0.0, 24.0]], "atoms": ["Hf1 0.00 0.00 0.00", "N2 -0.93 1.97 -0.07", "C3 -2.16 -1.57 1.73", "N4 3.28 -3.39 0.11", "N5 1.69 0.37 0.98", "C6 2.50 -4.58 0.31", "In7 3.42 -2.62 -1.83", "P8 1.13 -1.26 -1.98", "C 4.49 -3.43 0.90", "H 4.24 -3.48 1.97", "H 5.12 -4.31 0.69", "H 5.09 -2.53 0.75", "H 1.59 -4.58 -0.30", "H 2.18 -4.67 1.37", "H 3.04 -5.51 0.07", "C 2.58 1.23 0.22", "C 2.32 -0.20 2.15", "H 3.48 0.69 -0.11", "H 2.08 1.60 -0.68", "H 2.89 2.11 0.81", "H 1.61 -0.79 2.72", "H 2.71 0.59 2.80", "H 3.16 -0.85 1.87", "C -0.32 2.92 0.89", "C -2.35 1.82 0.34", "H 0.72 3.12 0.64", "H -0.37 2.53 1.91", "H -0.85 3.88 0.87", "H -2.87 1.13 -0.33", "H -2.42 1.44 1.37", "H -2.86 2.78 0.32", "C -0.01 -2.57 1.31", "N -0.86 -1.39 1.14", "H 0.98 -2.43 0.87", "H 0.12 -2.81 2.37", "H -0.46 -3.45 0.83", "H -2.81 -0.72 1.54", "H -2.66 -2.46 1.31", "H -2.08 -1.72 2.82", "In -0.92 3.23 -2.10", "In -0.98 -2.52 -2.51", "P 5.40 -1.02 -1.71", "In 1.16 0.17 -4.10", "P 3.24 -4.20 -3.90", "P -2.92 -1.17 -1.79", "P 9.51 4.70 -1.72", "In 3.27 3.51 -2.40", "P 1.15 4.65 -1.77", "P 5.34 4.73 -1.72", "In 7.42 3.49 -2.38", "P 3.27 1.60 -4.05"]}, "run_times": ["the ground state of a slab in VASP, in PBEsol and then r²SCAN, with its answer to a field (97 atoms): 1,676 s on 16 vCPUs (Intel Xeon).", "the ground state of a slab in VASP, in PBEsol and then r²SCAN and then HSE06 (97 atoms): 2,108 s on 16 vCPUs (AMD EPYC).", "a core hole of a slab in VASP, in PBEsol and then r²SCAN, 8 runs (97 atoms): 626 to 1,073 s each on 16 vCPUs (AMD EPYC, Intel Xeon).", "a core hole of a slab in VASP, in PBEsol and then r²SCAN and then HSE06, 8 runs (97 atoms): 1,465 to 2,376 s each on 16 vCPUs (AMD EPYC, Intel Xeon)."]}